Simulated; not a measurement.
{"conductor": "Au (fcc)", "space_group": "Fm-3m (225)", "shape": "a free-standing wire along [110]", "atoms_in_the_bare_cut's_repeat": "Au30", "nominal_diameter_nm_at_r²SCAN's_lattice": 1.52, "series": ["The wires of Au (fcc) along [110]"], "about": "The ballistic conductance counts the channels that are open along the current, with the atoms at rest. It's the most that this perfect periodic structure could pass, with ideal contacts, and isn't a resistivity: a real line conducts far less once it's longer than a mean free path, and roughness can scatter its surface's states most.", "method": "Plane-wave PAW DFT in VASP, in r²SCAN, PBEsol, RPBE and PBEsol+SOC, at 450 eV, with the datasets Au, about 11 Å of vacuum and no dipole correction. The structure is r²SCAN's, and in PBEsol and RPBE it's scaled evenly to that method's own bulk volume, without being relaxed again. PBEsol+SOC adds spin–orbit coupling to PBEsol's converged potential, without further self-consistency. The self-consistent run, which gives the work function, has a Gaussian smearing of 0.06 eV, and k-points that span 60 Å or more. In its fixed potential we took the bands and their slopes at 62 k-points in r²SCAN, on a mesh that is 3 times as fine near the Fermi level. Our own script then continued each level linearly across its cell of that mesh, found the chemical potential at 300 K, and averaged the number of open channels over the electrons' energies. The bulk's values are calculated likewise, along the same direction. The nominal diameter and cross-section are those of a cylinder that holds the conductor's atoms at the bulk's mean volume for an atom. The excess energy is at 0 K, over as much of the bulk crystal as its atoms make. 1 fΩ m² is 10⁻¹⁵ Ω m², and one quantum is 77.5 µS.", "structure_found_by": "Of the round cuts of about this diameter through the crystal, we took the one that breaks the fewest bonds for its girth, by a count of bonds and not by DFT. It keeps r²SCAN's bulk lattice along its axis, in the shortest repeat. PBEsol relaxed all its atoms, both as cut and from a shaken start with no symmetry. The shaken one ended no lower, to within 9 meV, so r²SCAN then relaxed the other. Longer repeats and other packings weren't searched, so it needn't be the lowest form, and a real wire might reconstruct or break up. r²SCAN's relaxation has 0.1 eV of smearing, and k-points that span 40 Å or more. With those it also tried a start with parallel moments and one with mixed signs. No moment of 0.1 μB stayed that lowers the cell by 3 meV, so the final runs start with no spin. r²SCAN was also searched again with its final run's settings, from parallel and mixed moments, and the lowest settled state is taken if it's over 3 meV lower, in that method alone and with no further relaxation.", "tests": "Our sums gave free electrons' exact conductance within 1% in one, two and three dimensions, but they can miscount at a node or a small gap, usually upwards, unless the mesh there is very fine. Several metals' bulk conductances are within about 1% of those that a second code, our DFT code, gave by another method, and CoSi's and CuAl2's within 3%. A finer mesh moved most tested bulks' by at most about 1%. In six wires, of Cu, Ru, Mo, NiAl, CoSi and NbAs, a cutoff of 600 eV, 5 Å more vacuum or denser k-points in the self-consistent run moved r²SCAN's conductance by at most 1.3%, its excess energy by 0.2% and its work function by 0.09 eV (2%). Two other settings matter more. ", "lab_check": "The conductance hasn't been checked against measurements. The work functions missed our check, on 24 clean faces of ten elements, in films of 1.5 nm or more, against Derry, Kern and Worth's recommended values (as arXiv:1902.07811 quotes them). On average r²SCAN's were 0.28 eV (5.9%) off, PBEsol's 0.20 eV (4.2%) and RPBE's 0.41 eV (8.7%), mostly too low, where our mark was 5%. Their changes between faces were 38 to 43% off, against a mark of 35%, though about 89% had the right sign.", "results": {"r²SCAN": {"ballistic_conductance_along": {"[110]": {"in_quanta_of_2e2_over_h": 21.1, "per_area_of_the_cross_section_per_fOhm_m2": 0.907, "the_bulk's_per_fOhm_m2": 0.902, "over_the_bulk's": 1.0, "quanta_with_the_chemical_potential_shifted_by_eV": {"-0.2": 21.9, "-0.1": 22.4, "+0.1": 22.1, "+0.2": 22.0}, "conductivity_over_the_bulk's_if_all_states_had_one_lifetime": 0.896}}, "density_of_states_at_the_chemical_potential_per_eV_and_atom_of_the_conductor": 0.291, "the_bulk's_density_of_states": 0.27, "work_function_eV": 5.13, "excess_energy_eV_per_atom": 0.291, "excess_energy_per_nominal_surface_J_m2": 1.01}, "PBEsol": {"lengths_scaled_by": 0.9891, "ballistic_conductance_along": {"[110]": {"in_quanta_of_2e2_over_h": 20.3, "per_area_of_the_cross_section_per_fOhm_m2": 0.889, "the_bulk's_per_fOhm_m2": 0.918, "over_the_bulk's": 0.968, "quanta_with_the_chemical_potential_shifted_by_eV": {"-0.2": 22.1, "-0.1": 21.6, "+0.1": 21.2, "+0.2": 20.8}, "conductivity_over_the_bulk's_if_all_states_had_one_lifetime": 0.852}}, "density_of_states_at_the_chemical_potential_per_eV_and_atom_of_the_conductor": 0.287, "the_bulk's_density_of_states": 0.284, "work_function_eV": 5.24, "excess_energy_eV_per_atom": 0.324, "excess_energy_per_nominal_surface_J_m2": 1.14}, "RPBE": {"lengths_scaled_by": 1.0173, "ballistic_conductance_along": {"[110]": {"in_quanta_of_2e2_over_h": 21.5, "per_area_of_the_cross_section_per_fOhm_m2": 0.893, "the_bulk's_per_fOhm_m2": 0.873, "over_the_bulk's": 1.02, "quanta_with_the_chemical_potential_shifted_by_eV": {"-0.2": 21.6, "-0.1": 22.1, "+0.1": 22.5, "+0.2": 22.0}, "conductivity_over_the_bulk's_if_all_states_had_one_lifetime": 0.92}}, "density_of_states_at_the_chemical_potential_per_eV_and_atom_of_the_conductor": 0.329, "the_bulk's_density_of_states": 0.295, "work_function_eV": 4.95, "excess_energy_eV_per_atom": 0.183, "excess_energy_per_nominal_surface_J_m2": 0.61}, "PBEsol+SOC": {"lengths_scaled_by": 0.9891, "ballistic_conductance_along": {"[110]": {"in_quanta_of_2e2_over_h": 20.2, "per_area_of_the_cross_section_per_fOhm_m2": 0.885, "the_bulk's_per_fOhm_m2": 0.917, "over_the_bulk's": 0.965, "quanta_with_the_chemical_potential_shifted_by_eV": {"-0.2": 21.8, "-0.1": 21.3, "+0.1": 20.7, "+0.2": 20.2}, "conductivity_over_the_bulk's_if_all_states_had_one_lifetime": 0.83}}, "density_of_states_at_the_chemical_potential_per_eV_and_atom_of_the_conductor": 0.303, "the_bulk's_density_of_states": 0.3}}, "agreement_on_the_conductance_per_area": {"[110]": {"range_across_methods_as_percent_of_their_mean": 2, "it_is": "within 3% of the bulk's in at least one method"}}, "inside_the_wire": {"about": "In r²SCAN. The shares of the conductance along [110] weigh each state by its projections on the atoms' spheres, which favour d orbitals.", "a_bond_joins_atoms_of_the_ideal_cut_within_A": 3.5, "percent_of_the_bulk's_bonds_lost": 17, "mean_change_in_a_bond's_length_percent": -0.6, "widest_distance_across_between_nuclei_A": 14.0, "percent_of_atoms_that_lost_a_bond": 53, "percent_of_the_conductance_on_those": 56}, "structure_in_r²SCAN": {"repeat_A": [[2.9184, 0.0, 0.0]], "currents'_directions": {"[110]": [1.0, 0.0, 0.0]}, "atoms_A": [["Au", 0.0, 7.235, 9.904], ["Au", 0.0, 5.565, 12.266], ["Au", 1.459, 8.054, 12.255], ["Au", 1.459, 4.746, 9.916], ["Au", 1.459, 6.394, 7.49], ["Au", 1.459, 9.792, 9.893], ["Au", 0.0, 8.852, 7.618], ["Au", 1.459, 6.406, 14.681], ["Au", 1.459, 3.008, 12.278], ["Au", 0.0, 10.529, 12.248], ["Au", 0.0, 3.928, 7.581], ["Au", 0.0, 8.872, 14.589], ["Au", 0.0, 2.271, 9.922], ["Au", 0.0, 3.948, 14.552], ["Au", 0.0, 12.392, 9.756], ["Au", 0.0, 5.656, 4.993], ["Au", 1.459, 8.051, 5.022], ["Au", 1.459, 11.566, 7.507], ["Au", 1.459, 11.385, 14.61], ["Au", 1.459, 1.415, 7.56], ["Au", 0.0, 7.144, 17.177], ["Au", 0.0, 0.408, 12.414], ["Au", 1.459, 12.926, 12.123], ["Au", 1.459, 3.246, 5.28], ["Au", 1.459, 4.749, 17.148], ["Au", 1.459, 1.234, 14.663], ["Au", 0.0, 10.44, 5.372], ["Au", 1.459, -0.126, 10.047], ["Au", 1.459, 9.554, 16.89], ["Au", 0.0, 2.36, 16.798]]}, "run_times": ["r²SCAN relaxation of a bulk crystal, in VASP, 2 runs (1 atoms): 11 to 29 s each on 16 vCPUs (AMD EPYC, Intel Xeon).", "r²SCAN bands of a bulk crystal, in VASP (1 atoms): 140 s on 16 vCPUs (AMD EPYC).", "PBEsol relaxation of a bulk crystal, in VASP, 2 runs (1 atoms): 5 to 12 s each on 16 vCPUs (AMD EPYC).", "PBEsol bands of a bulk crystal, in VASP (1 atoms): 50 s on 16 vCPUs (AMD EPYC).", "RPBE relaxation of a bulk crystal, in VASP, 2 runs (1 atoms): 8 to 11 s each on 16 vCPUs (AMD EPYC).", "RPBE bands of a bulk crystal, in VASP (1 atoms): 76 s on 16 vCPUs (Intel Xeon).", "PBEsol bands with spin–orbit coupling of a bulk crystal, in VASP (1 atoms): 169 s on 16 vCPUs (Intel Xeon).", "PBEsol relaxation of a wire, in VASP, 2 runs (30 atoms): 955 to 1,523 s each on 32 vCPUs (AMD EPYC, Intel Xeon).", "r²SCAN relaxation of a wire, in VASP (30 atoms): 1,325 s on 32 vCPUs (AMD EPYC).", "r²SCAN single point of a wire, in VASP, 4 runs (30 atoms): 762 to 3,105 s each on 32 vCPUs (AMD EPYC).", "r²SCAN bands of a wire, in VASP (30 atoms): 4,453 s on 32 vCPUs (AMD EPYC).", "r²SCAN single point of a bulk crystal, in VASP (1 atoms): 57 s on 16 vCPUs (Intel Xeon).", "PBEsol bands of a wire, in VASP (30 atoms): 1,588 s on 32 vCPUs (AMD EPYC).", "PBEsol single point of a bulk crystal, in VASP (1 atoms): 27 s on 16 vCPUs (Intel Xeon).", "RPBE bands of a wire, in VASP (30 atoms): 2,027 s on 32 vCPUs (AMD EPYC).", "RPBE single point of a bulk crystal, in VASP (1 atoms): 29 s on 16 vCPUs (Intel Xeon).", "PBEsol bands with spin–orbit coupling of a wire, in VASP (30 atoms): 7,205 s on 32 vCPUs (AMD EPYC)."]}